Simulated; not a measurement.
{"formula": "W2NiB2", "space_group": "Immm", "property": "phonon-limited electrical resistivity", "method": {"name": "Harmonic phonons and their coupling to the electrons by linear response in PBEsol, with spin–orbit coupling, and then the Boltzmann equation, whose result our own script scales to the converged plasma energy", "program": "dft", "known_error": "In our tests on 16 heavy metals it gave 0.6 to 1.3 times the measured resistivities, and typically 0.85 times."}, "notes": ["The mesh of phonons stands for a supercell 11 Å wide. The electrons' smearing of 0.4 eV, with which the phonons were calculated, can hide a weak charge-density wave. For the sums over the Fermi surface, the phonons and their coupling were interpolated onto a much denser mesh.", "The resistivity that is given without an axis is the inverse of the conductivity's mean over directions, the mean free path is a mean too, and the plasma energy a root mean square.", "In our tests on 19 superconductors, which were without spin–orbit coupling, λ in PBEsol missed the value inferred from experiment by a factor of 1.4 on average.", "It's in PBEsol since we don't run r²SCAN's linear response with spin–orbit coupling."], "caution": "Some of these results are doubtful; see the notes after them.", "values": {"resistivity_300K_microohm_cm": 39, "resistivity_by_axis_300K_microohm_cm": {"a": 36, "b": 35, "c": 50}, "resistivity_rise_300K_percent_per_K": 0.42, "resistivity_77K_microohm_cm": 4.4, "resistivity_of_8nm_wire_along_best_of_three_axes_300K_microohm_cm": 63, "current_weighted_mean_free_path_300K_nm": 8.4, "drude_lifetime_300K_fs": 22, "electronic_thermal_conductivity_by_wiedemann_franz_300K_W_per_m_K": 19, "plasma_energy_eV": 2.4, "plasma_energy_by_axis_eV": {"a": 2.4, "b": 2.5, "c": 2.1}, "root_mean_square_fermi_speed_1e6_m_per_s": 0.29, "states_of_both_spins_at_fermi_level_per_eV_per_atom": 0.25, "electron_phonon_coupling_lambda": 0.22, "transport_electron_phonon_coupling": 0.23, "phonon_energy_below_which_half_of_the_transport_coupling_lies_meV": 21, "phonon_energy_below_which_half_of_the_resistivity_at_77K_lies_meV": 19}, "structure": {"cell": {"a": 3.19, "b": 4.543, "c": 7.061}, "sites": [["W", "4i", 0, 0, 0.2993], ["Ni", "2b", 0, 0.5, 0.5], ["B", "4g", 0, 0.296, 0]], "relaxed_in": "r²SCAN", "starting_structure": "a calculated one from the Materials Project"}, "ground_state": {"method": "r²SCAN", "program": "dft", "energy_above_hull_meV_per_atom": 0, "magnetic_order": "none"}, "notes_on_the_results": {"notes": ["A separate calculation in r²SCAN, without spin–orbit coupling, gave 24 μΩ cm at 300 K, so either value may be well off.", "The values aren't for the structure given, but for the one to which it relaxes again in PBEsol without spin–orbit coupling, where its volume is 0.8% smaller.", "The density of states is averaged over much less than 0.1 eV, and a mean over that range differs from it.", "In μΩ cm, the resistivity is 1207 times the transport coupling, λ_tr, over the square of the plasma energy in eV, times 0.86 for how fully 300 K excites the phonons, and times 0.90 for the rest: the current favours the states that scatter least, and the bands change within kT of the Fermi level. The rise with temperature and the value at 77 K are by Ziman's formula, which at 77 K lay 10 to 80% above the full Boltzmann equation in our tests.", "The wire is a square one along b, the best of three directions at right angles, whose walls scatter every electron diffusely. Wires in other directions may differ: in our two tests on cubic metals, they gave up to 7% more in NiAl, and about twice as much in ReO₃.", "The mean free path isn't scaled to the converged plasma energy, and its convergence with the mesh for the Fermi surface wasn't checked. With an eighth of the points on the mesh for the Fermi surface, the resistivity comes out 8% lower, and changes by up to 12% along single directions, and the wire's differs by 20%. That is usually mostly the coarser mesh's own error, and no error bar. The full mesh's density of states is within 3% of the converged one. The phonons' own mesh wasn't refined.", "The remaining notes are on the crystal's structure and ground state.", "Spin–orbit coupling takes the ground state's density of states at the Fermi level from 0.29 to 0.21 per eV per atom."]}, "run_times": {"this_property": ["PBEsol single point, 2 runs (5 atoms): 3 s (192 k-points) and 7 s (1,728 k-points) on 4 vCPUs.", "PBEsol relaxation (5 atoms, 768 k-points, 6 steps): 15 s on 4 vCPUs (Intel Xeon Platinum 8488C).", "PBEsol+SOC DFPT electron–phonon coupling with its ground state, Boltzmann resistivity and Eliashberg equations (5 atoms, 864 k-points, 32-point q-mesh, 16,384-point fine k- and q-mesh): 1.8 h on 60 vCPUs (Intel Xeon).", "Together these used 107 vCPU-hours."]}}